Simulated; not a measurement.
{"series": "Hyperfine couplings: single H atoms in oxygen vacancies in amorphous In–Zn oxides", "what_changes": "Zn's share of the cations, and the rate of cooling where the members' names differ in it", "about": "These values are gathered from the members' own records, and the series may have further members that aren't given here. A pair of members is compared in the methods that have both. The methods disagree on it if two put it in opposite orders, each by more than any stated margin, and it's otherwise too close to tell if one is within that margin. Signs are counted likewise. A percentage is null where the mean size is within the margin. Agreement between methods doesn't show that they're right.", "quantities": [{"quantity": "the mean over a film of the standard deviation of the whole ESR pattern at charge 0 (with one electron trapped on metals), in mT", "methods_and_checks": ["Plane-wave PAW DFT in VASP 6.6.1, with the potentials In_d, Ga_d_GW, Zn, O and H, at 450 eV, in a periodic amorphous cell of about 72 metal atoms, made self-consistent at the one k-point (¼, ¼, ¼). Each run begins with a rough one in PBEsol, which in a charged cell gives a BRMIX warning, as it starts from neutral atoms. Every run is a single point at a structure that r²SCAN relaxed in our DFT code, in a cell that a learned potential had quenched. A defect's structure is a minimum from a search about one site. It needn't be the lowest there, nor its charge the stable one. The cell has one defect for about 100 O, and a uniform background cancels any charge. Its O are matched to the perfect film's by the least movement, which also names any vacant site, and a distance from the defect is from the nearest of that site and its H. r²SCAN and LAK are meta-GGAs, and HSE06 is a screened hybrid. A hyperfine coupling, as ESR or ENDOR sees it, is between the cell's one unpaired electron and a nucleus, with the atoms at rest, scalar relativity and no spin–orbit coupling. It has an isotropic (Fermi contact) part and a dipolar one, and its principal values include both. The core's polarisation is included for O, and left out for the metals. The nuclear g-factors are 5.586 for ¹H, −0.758 for ¹⁷O, 1.231 for ¹¹⁵In, 1.344 for ⁶⁹Ga and 0.350 for ⁶⁷Zn, from PySCF's table. An atom's spin is that within its own sphere, so the atoms' spins add up to less than one, and H's small sphere holds only about 37% of a neutral H atom's. The spread is the share of the atoms over which the spin lies, by the participation ratio of their spins' sizes. The pattern's standard deviation is that in field of all the ESR lines together, resolved splittings included, from the couplings of all the cell's In, Ga and H, taken as those isotopes, over all directions, at a g of 2 and in a much greater field. It isn't one line's width, and where one nucleus gives most of it, ESR may see separate lines. In, Ga and Zn count as bonded to O within 2.65, 2.35 and 2.5 Å, and to H within 2.45, 2.2 and 2.25, and H to O within 1.3. Such a form is almost never the stable one, and many sites have none. Of about 2,100, 99% lay over the mean of the two neighbouring charges in HSE06, and a neutral H atom by 1.7 to 3.2 eV. In eight small radicals in r²SCAN, each element's largest principal values were on average within 3% of those of PySCF with all electrons. In another, whose spin lies in a p orbital of O, r²SCAN's isotropic part there was 50% too large, and HSE06's 4%. At a Zn with spin in its d shell, the core's term that is left out can exceed the isotropic coupling. In six defects' cells in r²SCAN, four k-points moved the largest isotropic coupling by at most 3%, though in three the gap closed, so a larger cell, which wasn't tried, might not hold the electron so. LAK's and HSE06's values are at r²SCAN's structure, and would differ at their own. No second code has repeated a film. Against the largest principal values at ten nuclei, of interstitial Zn in ZnSe, H in CaF₂, muonium in MgO and the radicals ZnH, GaO and InO, HSE06's median miss was 5%, with eight within 30%, which passes our bars of 15% and three quarters. r²SCAN's was 5%, and LAK's 6%. But the only Ga and In among them, in GaO and InO, were 46 and 68% too small in HSE06, 30 and 44% in r²SCAN, and 10 and 12% in LAK. We found no measured coupling of a vacancy, or in a film. Sites with no such form, which can be most of them, give no value. Two sites that lead to one form count once, and a quantity is over those that have it in all its methods. The methods share their atoms, so they can agree on a difference that is only the sample's scatter."], "members": [{"member": "In:Ga:Zn = 5:0:1, cooled at 30 K/ps", "note": "Over 7 values, with a standard error of about 38.8. In 7, the form is shallow in r²SCAN, and may ionise in a larger cell. In 2, the form lies over another that a wider search found at its site. In 1, the form is a separate and much higher structure. In 1, the form relaxes to another structure in HSE06, and ionises.", "r²SCAN": 300.7, "LAK": 313.0, "HSE06": 322.1}, {"member": "In:Ga:Zn = 2:0:1, cooled at 30 K/ps", "note": "Over 11 values, with a standard error of about 35.3. In 9, the form is shallow in r²SCAN, and may ionise in a larger cell. In 3, the form relaxes to another structure in HSE06. In 2, the form is a separate and much higher structure. In 1, the form relaxes to another structure in HSE06, and ionises. In 2, the form lies over another that a wider search found at its site.", "r²SCAN": 299.2, "LAK": 310.6, "HSE06": 319.9}, {"member": "In:Ga:Zn = 1:0:1, cooled at 10 K/ps", "note": "Over 6 values, with a standard error of about 103.3. In 3, the form is shallow in r²SCAN, and may ionise in a larger cell. In 1, the form lies over another that a wider search found at its site. In 2, the form is a separate and much higher structure.", "r²SCAN": 287.8, "LAK": 310.6, "HSE06": 311.0}, {"member": "In:Ga:Zn = 1:0:2, cooled at 10 K/ps", "note": "Over 9 values, with a standard error of about 61.4. In 6, the form is shallow in r²SCAN, and may ionise in a larger cell. In 3, the form lies over another that a wider search found at its site.", "r²SCAN": 184.2, "LAK": 189.9, "HSE06": 205.1}, {"member": "In:Ga:Zn = 1:0:3, cooled at 30 K/ps", "note": "Over 4 values, with a standard error of about 102.6. In 3, the form is shallow in r²SCAN, and may ionise in a larger cell. In 1, the form lies over another that a wider search found at its site. In 1, the form relaxes to another structure in HSE06.", "r²SCAN": 166.4, "LAK": 169.3, "HSE06": 180.8}, {"member": "In:Ga:Zn = 1:0:5, cooled at 30 K/ps", "note": "Over 9 values, with a standard error of about 75.0. In 6, the form is shallow in r²SCAN, and may ionise in a larger cell. In 1, the form is a separate and much higher structure. In 1, the form lies over another that a wider search found at its site. In 1, the form relaxes to another structure in HSE06.", "r²SCAN": 215.6, "LAK": 223.7, "HSE06": 237.7}], "agreement": {"margin": 146.1, "all methods": {"on_each_member's_sign": {"agree": 6, "disagree": 0}, "on_each_pair's_order": {"agree": 0, "disagree": 0, "too_close_to_tell": 15}}, "LAK against r²SCAN": {"on_each_member's_sign": {"agree": 6, "disagree": 0}, "on_each_pair's_order": {"agree": 0, "disagree": 0, "too_close_to_tell": 15}, "mean_difference": 10.5, "mean_absolute_difference_as_percent_of_the_mean_size": 4.3, "mean_absolute_difference_in_changes_between_members_as_percent_of_their_mean_size": null}, "HSE06 against r²SCAN": {"on_each_member's_sign": {"agree": 6, "disagree": 0}, "on_each_pair's_order": {"agree": 0, "disagree": 0, "too_close_to_tell": 15}, "mean_difference": 20.5, "mean_absolute_difference_as_percent_of_the_mean_size": 8.4, "mean_absolute_difference_in_changes_between_members_as_percent_of_their_mean_size": null}}}, {"quantity": "the mean over a film of ¹H's isotropic coupling at an H that isn't a hydroxyl's at charge 0 (with one electron trapped on metals), in MHz", "methods_and_checks": ["Plane-wave PAW DFT in VASP 6.6.1, with the potentials In_d, Ga_d_GW, Zn, O and H, at 450 eV, in a periodic amorphous cell of about 72 metal atoms, made self-consistent at the one k-point (¼, ¼, ¼). Each run begins with a rough one in PBEsol, which in a charged cell gives a BRMIX warning, as it starts from neutral atoms. Every run is a single point at a structure that r²SCAN relaxed in our DFT code, in a cell that a learned potential had quenched. A defect's structure is a minimum from a search about one site. It needn't be the lowest there, nor its charge the stable one. The cell has one defect for about 100 O, and a uniform background cancels any charge. Its O are matched to the perfect film's by the least movement, which also names any vacant site, and a distance from the defect is from the nearest of that site and its H. r²SCAN and LAK are meta-GGAs, and HSE06 is a screened hybrid. A hyperfine coupling, as ESR or ENDOR sees it, is between the cell's one unpaired electron and a nucleus, with the atoms at rest, scalar relativity and no spin–orbit coupling. It has an isotropic (Fermi contact) part and a dipolar one, and its principal values include both. The core's polarisation is included for O, and left out for the metals. The nuclear g-factors are 5.586 for ¹H, −0.758 for ¹⁷O, 1.231 for ¹¹⁵In, 1.344 for ⁶⁹Ga and 0.350 for ⁶⁷Zn, from PySCF's table. An atom's spin is that within its own sphere, so the atoms' spins add up to less than one, and H's small sphere holds only about 37% of a neutral H atom's. The spread is the share of the atoms over which the spin lies, by the participation ratio of their spins' sizes. The pattern's standard deviation is that in field of all the ESR lines together, resolved splittings included, from the couplings of all the cell's In, Ga and H, taken as those isotopes, over all directions, at a g of 2 and in a much greater field. It isn't one line's width, and where one nucleus gives most of it, ESR may see separate lines. In, Ga and Zn count as bonded to O within 2.65, 2.35 and 2.5 Å, and to H within 2.45, 2.2 and 2.25, and H to O within 1.3. Such a form is almost never the stable one, and many sites have none. Of about 2,100, 99% lay over the mean of the two neighbouring charges in HSE06, and a neutral H atom by 1.7 to 3.2 eV. In eight small radicals in r²SCAN, each element's largest principal values were on average within 3% of those of PySCF with all electrons. In another, whose spin lies in a p orbital of O, r²SCAN's isotropic part there was 50% too large, and HSE06's 4%. At a Zn with spin in its d shell, the core's term that is left out can exceed the isotropic coupling. In six defects' cells in r²SCAN, four k-points moved the largest isotropic coupling by at most 3%, though in three the gap closed, so a larger cell, which wasn't tried, might not hold the electron so. LAK's and HSE06's values are at r²SCAN's structure, and would differ at their own. No second code has repeated a film. Against the largest principal values at ten nuclei, of interstitial Zn in ZnSe, H in CaF₂, muonium in MgO and the radicals ZnH, GaO and InO, HSE06's median miss was 5%, with eight within 30%, which passes our bars of 15% and three quarters. r²SCAN's was 5%, and LAK's 6%. But the only Ga and In among them, in GaO and InO, were 46 and 68% too small in HSE06, 30 and 44% in r²SCAN, and 10 and 12% in LAK. We found no measured coupling of a vacancy, or in a film. Sites with no such form, which can be most of them, give no value. Two sites that lead to one form count once, and a quantity is over those that have it in all its methods. The methods share their atoms, so they can agree on a difference that is only the sample's scatter."], "members": [{"member": "In:Ga:Zn = 5:0:1, cooled at 30 K/ps", "note": "Over 7 values, with a standard error of about 10. In 7, the form is shallow in r²SCAN, and may ionise in a larger cell. In 2, the form lies over another that a wider search found at its site. In 1, the form is a separate and much higher structure. In 1, the form relaxes to another structure in HSE06, and ionises.", "r²SCAN": 53.0, "LAK": 47.0, "HSE06": 43.0}, {"member": "In:Ga:Zn = 2:0:1, cooled at 30 K/ps", "note": "Over 11 values, with a standard error of about 20. In 9, the form is shallow in r²SCAN, and may ionise in a larger cell. In 3, the form relaxes to another structure in HSE06. In 2, the form is a separate and much higher structure. In 1, the form relaxes to another structure in HSE06, and ionises. In 2, the form lies over another that a wider search found at its site.", "r²SCAN": 87.0, "LAK": 78.0, "HSE06": 77.0}, {"member": "In:Ga:Zn = 1:0:1, cooled at 10 K/ps", "note": "Over 6 values, with a standard error of about 33. In 3, the form is shallow in r²SCAN, and may ionise in a larger cell. In 1, the form lies over another that a wider search found at its site. In 2, the form is a separate and much higher structure."}, {"member": "In:Ga:Zn = 1:0:2, cooled at 10 K/ps", "note": "Over 9 values, with a standard error of about 11. In 6, the form is shallow in r²SCAN, and may ionise in a larger cell. In 3, the form lies over another that a wider search found at its site.", "r²SCAN": 34.0, "LAK": 29.0, "HSE06": 26.0}, {"member": "In:Ga:Zn = 1:0:3, cooled at 30 K/ps", "note": "Over 4 values, with a standard error of about 36. In 3, the form is shallow in r²SCAN, and may ionise in a larger cell. In 1, the form lies over another that a wider search found at its site. In 1, the form relaxes to another structure in HSE06.", "r²SCAN": 74.0, "LAK": 68.0, "HSE06": 68.0}, {"member": "In:Ga:Zn = 1:0:5, cooled at 30 K/ps", "note": "Over 9 values, with a standard error of about 14. In 6, the form is shallow in r²SCAN, and may ionise in a larger cell. In 1, the form is a separate and much higher structure. In 1, the form lies over another that a wider search found at its site. In 1, the form relaxes to another structure in HSE06.", "LAK": 59.0, "HSE06": 56.0}]}, {"quantity": "the mean over a film of ¹¹⁵In's isotropic coupling at the metal with the most spin at charge 0 (with one electron trapped on metals), in MHz", "methods_and_checks": ["Plane-wave PAW DFT in VASP 6.6.1, with the potentials In_d, Ga_d_GW, Zn, O and H, at 450 eV, in a periodic amorphous cell of about 72 metal atoms, made self-consistent at the one k-point (¼, ¼, ¼). Each run begins with a rough one in PBEsol, which in a charged cell gives a BRMIX warning, as it starts from neutral atoms. Every run is a single point at a structure that r²SCAN relaxed in our DFT code, in a cell that a learned potential had quenched. A defect's structure is a minimum from a search about one site. It needn't be the lowest there, nor its charge the stable one. The cell has one defect for about 100 O, and a uniform background cancels any charge. Its O are matched to the perfect film's by the least movement, which also names any vacant site, and a distance from the defect is from the nearest of that site and its H. r²SCAN and LAK are meta-GGAs, and HSE06 is a screened hybrid. A hyperfine coupling, as ESR or ENDOR sees it, is between the cell's one unpaired electron and a nucleus, with the atoms at rest, scalar relativity and no spin–orbit coupling. It has an isotropic (Fermi contact) part and a dipolar one, and its principal values include both. The core's polarisation is included for O, and left out for the metals. The nuclear g-factors are 5.586 for ¹H, −0.758 for ¹⁷O, 1.231 for ¹¹⁵In, 1.344 for ⁶⁹Ga and 0.350 for ⁶⁷Zn, from PySCF's table. An atom's spin is that within its own sphere, so the atoms' spins add up to less than one, and H's small sphere holds only about 37% of a neutral H atom's. The spread is the share of the atoms over which the spin lies, by the participation ratio of their spins' sizes. The pattern's standard deviation is that in field of all the ESR lines together, resolved splittings included, from the couplings of all the cell's In, Ga and H, taken as those isotopes, over all directions, at a g of 2 and in a much greater field. It isn't one line's width, and where one nucleus gives most of it, ESR may see separate lines. In, Ga and Zn count as bonded to O within 2.65, 2.35 and 2.5 Å, and to H within 2.45, 2.2 and 2.25, and H to O within 1.3. Such a form is almost never the stable one, and many sites have none. Of about 2,100, 99% lay over the mean of the two neighbouring charges in HSE06, and a neutral H atom by 1.7 to 3.2 eV. In eight small radicals in r²SCAN, each element's largest principal values were on average within 3% of those of PySCF with all electrons. In another, whose spin lies in a p orbital of O, r²SCAN's isotropic part there was 50% too large, and HSE06's 4%. At a Zn with spin in its d shell, the core's term that is left out can exceed the isotropic coupling. In six defects' cells in r²SCAN, four k-points moved the largest isotropic coupling by at most 3%, though in three the gap closed, so a larger cell, which wasn't tried, might not hold the electron so. LAK's and HSE06's values are at r²SCAN's structure, and would differ at their own. No second code has repeated a film. Against the largest principal values at ten nuclei, of interstitial Zn in ZnSe, H in CaF₂, muonium in MgO and the radicals ZnH, GaO and InO, HSE06's median miss was 5%, with eight within 30%, which passes our bars of 15% and three quarters. r²SCAN's was 5%, and LAK's 6%. But the only Ga and In among them, in GaO and InO, were 46 and 68% too small in HSE06, 30 and 44% in r²SCAN, and 10 and 12% in LAK. We found no measured coupling of a vacancy, or in a film. Sites with no such form, which can be most of them, give no value. Two sites that lead to one form count once, and a quantity is over those that have it in all its methods. The methods share their atoms, so they can agree on a difference that is only the sample's scatter."], "members": [{"member": "In:Ga:Zn = 5:0:1, cooled at 30 K/ps", "note": "Over 7 values, with a standard error of about 437. In 7, the form is shallow in r²SCAN, and may ionise in a larger cell. In 2, the form lies over another that a wider search found at its site. In 1, the form is a separate and much higher structure. In 1, the form relaxes to another structure in HSE06, and ionises.", "r²SCAN": 2807.0, "LAK": 2939.0, "HSE06": 3013.0}, {"member": "In:Ga:Zn = 2:0:1, cooled at 30 K/ps", "note": "Over 11 values, with a standard error of about 397. In 9, the form is shallow in r²SCAN, and may ionise in a larger cell. In 3, the form relaxes to another structure in HSE06. In 2, the form is a separate and much higher structure. In 1, the form relaxes to another structure in HSE06, and ionises. In 2, the form lies over another that a wider search found at its site.", "r²SCAN": 2700.0, "LAK": 2815.0, "HSE06": 2891.0}, {"member": "In:Ga:Zn = 1:0:1, cooled at 10 K/ps", "note": "Over 5 values, with a standard error of about 1007. In 3, the form is shallow in r²SCAN, and may ionise in a larger cell. In 1, the form lies over another that a wider search found at its site. In 1, the form is a separate and much higher structure.", "r²SCAN": 3348.0, "LAK": 3618.0, "HSE06": 3620.0}, {"member": "In:Ga:Zn = 1:0:2, cooled at 10 K/ps", "note": "Over 6 values, with a standard error of about 627. In 3, the form is shallow in r²SCAN, and may ionise in a larger cell. In 2, the form lies over another that a wider search found at its site."}, {"member": "In:Ga:Zn = 1:0:5, cooled at 30 K/ps", "note": "Over 6 values, with a standard error of about 786. In 4, the form is shallow in r²SCAN, and may ionise in a larger cell. In 1, the form is a separate and much higher structure. In 1, the form lies over another that a wider search found at its site. In 1, the form relaxes to another structure in HSE06.", "r²SCAN": 3093.0, "LAK": 3227.0, "HSE06": 3426.0}]}]}